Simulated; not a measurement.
{"formula": "Mg2Mn3O8", "space_group": "R3m", "property": "magnetocrystalline anisotropy and orbital moments", "method": {"name": "r²SCAN with spin–orbit coupling, in the projected form, by second variation, without the spins' canting", "program": "dft", "known_error": "On insulators with first-row d³ or high-spin d⁵ ions in our tests, it missed the measured anisotropy by up to 0.35 meV per magnetic atom. On eight of those in the DFT code, second variation missed by up to 0.13 meV, which was half of that crystal's measured value, and gave the wrong sign for one with a tiny anisotropy. r²SCAN has no unique form for spins that can tilt. On 60 random magnets with small cells, in the DFT code but with older PAW data and coarser k-meshes, the spin–orbit part in its multicollinear form, which we trust less, differed from the projected form's by a median of 21%, and had the other sign for 6."}, "notes": ["These values belong to the calculated collinear order, which may well not be the real one, and another order would have others.", "The anisotropy is for 0 K, and includes the dipolar energy. We haven't tested the orbital moments against measurements.", "An element's sites are numbered as they come in the structure.", "The remaining notes are on the crystal's structure and ground state.", "In our tests on oxides, the gap in r²SCAN with a U missed measured ones by 0.5 eV on average, and was about as often too wide as too narrow.", "r²SCAN+U can choose the wrong magnetic order, or give one to a crystal that really has none."], "caution": "Some of these results are doubtful; see the notes after them.", "values": {"anisotropy_constant_MJ_per_m3": 0.1, "anisotropy_energy_meV_per_magnetic_atom": 0.03, "easy_axis": "c", "direction_is_clear_of_the_known_error": false, "spin_magnetisation_T": 0.75, "orbital_moments_μB": {"spins along c": {"Mn": -0.014, "O2": -0.003, "O4": 0.003}, "spins along a": {"Mn": -0.013, "O2": -0.003, "O4": 0.003}}}, "structure": {"cell": {"a": 5.761, "c": 14.565}, "sites": [["Mg", "3a", 0, 0, 0], ["Mg", "3a", 0, 0, 0.38], ["Mn", "9b", 0.1633, 0.8367, 0.8345], ["O", "3a", 0, 0, 0.2384], ["O", "3a", 0, 0, 0.7658], ["O", "9b", 0.1514, 0.8486, 0.0934], ["O", "9b", 0.1832, 0.8168, 0.5696]], "relaxed_in": "r²SCAN+U (U = 1.7 eV on Mn)", "starting_structure": "a calculated one from the Alexandria database"}, "ground_state": {"method": "r²SCAN+U", "program": "dft", "energy_above_hull_meV_per_atom": 62, "magnetic_order": "ferromagnetic", "kind_of_order_is_decided_in_this_method": false}, "notes_on_the_results": {"notes": ["Spin–orbit coupling is added to the collinear state by second variation. In r²SCAN the spin moments within atomic spheres are Mn 2.51, O3 0.03, O4 0.06 μB. This calculation leaves out the U, so its moments and gap differ from the ground state's. Without spin–orbit coupling, and on a rough k-mesh, the gap is about 1.9 eV.", "The easy axis comes out as c. Spins at right angles to it, along a, cost 0.0296 meV per magnetic atom more, so K = 0.102 MJ/m³, to within about 0.002 from the k-points and their smearing. K is less than semilocal functionals usually miss by in an insulator, so which direction is easier isn't settled.", "In meV per magnetic atom, the energy along a less that along c is made of +0.079 from spin–orbit coupling in second variation and −0.049 from the dipolar fields between the atoms (without a sample's shape). Half the change in each element's spin–orbit energy is Mg +0.000, Mn +0.077, O +0.003. That splits what two elements cause together equally between them, and would add up to the first part if second order were exact.", "Orbital moments are means over a site's atoms, projected on orthogonalised (Löwdin) atomic orbitals, in second variation, and positive where parallel to the atom's spin.", "The anisotropy field 2|K|/M would be 0.341 T and the hardness 0.48, but no field, magnetic hardness or energy product is given as a value, since K's sign isn't settled.", "The dipolar part is summed over the spin density of the run without spin–orbit coupling. It leaves out each atom's field on itself, taking an atom to be all the points that lie nearest to it. With touching spheres as the atoms, it would be −0.045 meV per magnetic atom, in place of −0.049.", "In its projected form, r²SCAN sees the spin density only along the direction that is being tested, so a tilt of the spins away from that direction has no exchange field. Symmetry lets the spins cant when they lie along some of these directions. The projected form leaves out the energy of that canting, which can exceed the whole anisotropy, and reverse its sign. Second variation in the multicollinear form, which includes canting but can also give an ion a false anisotropy, above all one of spin ½, would make the whole energy along a less that along c +0.0332 meV per magnetic atom, in place of +0.0296.", "The finest k-mesh has 512 points, with a smearing of 0.05 eV. The directions are compared by their free energies at that smearing. The PAW data and the cutoff, of 594 eV, are the defaults of the DFT code.", "The remaining notes are on the crystal's structure and ground state.", "The crystal lies 62 meV per atom above another structure of this formula, one built by analogy with a form of Ca₂Pt₃O₈, in space group R-3m.", "The magnetic order is undecided, since the lowest states are too close to rank with confidence.", "The gap depends on the order: in r²SCAN+U and on the same k-points, another state, with opposed spins and no net moment, has a gap that is 0.24 eV wider."]}, "run_times": {"this_property": ["r²SCAN single point (13 atoms, 4×4×4 k-mesh, spin-polarised): 20 s on 4 vCPUs (Intel Xeon).", "NumPy and SciPy, dipolar sum over the spin density: 12 s on 4 vCPUs (Intel Xeon).", "r²SCAN single point with force-theorem magnetic anisotropy, continued from the converged state, 2 runs (13 atoms, 4×4×4 k-mesh, 8×8×8 k-mesh for the non-self-consistent bands, spin-polarised): 2.9 to 3.1 min each on 4 vCPUs (Intel Xeon).", "Together these used 26 vCPU-minutes."]}}